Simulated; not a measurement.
{"formula": "TlPSeS2", "space_group": "Immm", "property": "effective masses", "method": {"name": "r²SCAN+rVV10 without spin–orbit coupling or phonons, as the bare bands' conductivity masses, averaged over each edge's carriers at 300 K", "program": "The DFT code and BoltzTraP2 26.3.1", "known_error": "In our tests against HSE06 with spin–orbit coupling, r²SCAN's mean masses were 8% off for the electrons of 12 semiconductors and 13% off for the holes of nine, which were mostly too light."}, "notes": ["A carrier's mass is the harmonic mean over directions.", "The distance to the next band is the least at one k-point, among the states within 0.1 eV of the edge.", "The remaining notes are on the crystal's structure and ground state.", "The gap in r²SCAN+rVV10 is typically 20 to 30% too narrow, by our tests."], "values": {"electron_mass_mₑ": 0.76, "electron_masses_by_direction_mₑ": {"along a": 0.6, "along c": 0.74, "along b": 1.1}, "electron_density_of_states_mass_mₑ": 1.9, "effective_density_of_conduction_states_at_300_K_per_cm3": 6.8e+19, "conduction_bottom_at": "Γ", "distance_to_the_next_conduction_band_eV": 0.66, "hole_mass_mₑ": 1.6, "hole_masses_by_direction_mₑ": {"along c": 1.1, "along a": 1.7, "along b": 2.7}, "hole_density_of_states_mass_mₑ": 3.3, "effective_density_of_valence_states_at_300_K_per_cm3": 1.5e+20, "valence_top_at": "Γ", "distance_to_the_next_valence_band_eV": 0.01}, "structure": {"cell": {"a": 6.935, "b": 7.837, "c": 9.277}, "sites": [["Tl", "4g", 0, 0.2619, 0], ["P", "4i", 0, 0, 0.331], ["Se", "4h", 0, 0.2147, 0.5], ["S", "8m", 0.2427, 0, 0.2183]], "relaxed_in": "r²SCAN+rVV10", "starting_structure": "a calculated one, made by putting other elements into a structure from the Materials Project or the Crystallography Open Database and relaxing it with the learned potential PET-OMat"}, "ground_state": {"method": "r²SCAN+rVV10", "program": "dft", "energy_above_hull_meV_per_atom": 7, "magnetic_order": "none"}, "notes_on_the_results": {"notes": ["The remaining notes are on the crystal's structure and ground state.", "The crystal's strongest bonds, judged by their lengths, formed chains before its relaxation, and now form a three-dimensional network."]}, "run_times": {"this_property": ["r²SCAN+rVV10 single point with band energies (10 atoms, 45 k-points, bands at 46 k-points): 17 s on 4 vCPUs (Intel Xeon).", "r²SCAN+rVV10 single point with band energies, 5 runs (10 atoms, 45 k-points): from 14 s to 26 s (both of those: bands at 320 k-points) on 16 vCPUs (Intel Xeon), summing to 1.7 min.", "BoltzTraP2, band interpolation and Boltzmann transport (10 atoms, 6 bands, 780 irreducible k-points): 26 s on 4 vCPUs (AMD EPYC).", "Together these used 30 vCPU-minutes."]}}